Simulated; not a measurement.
{"formula": "CsScIn2Br6", "space_group": "P2_1/c", "property": "electric field gradients and quadrupole couplings", "method": {"name": "r²SCAN+rVV10", "program": "dft", "known_error": "In our tests on 74 crystals, 83 quadrupole couplings of various elements lay typically 10% from the measured ones, and within 25% four times in five, though small ones can be far off."}, "notes": ["The gradients are for atoms at rest. Vzz is the tensor's principal value of largest size. A coupling is the size of eQVzz/h, for the isotope's tabulated quadrupole moment Q (Stone, IAEA, INDC(NDS)-0833, 2021). A site's number counts its element's sites in the structure's order.", "Spin–orbit coupling is left out, which can move the gradients at and beside In. In our tests it moved some heavy elements' by next to nothing, and Bi's in Bi₂Se₃ by over half.", "The remaining notes are on the crystal's structure and ground state.", "The gap of a halide in r²SCAN+rVV10 is typically 25 to 35% too narrow, by our tests."], "caution": "Some of these results are doubtful; see the notes after them.", "structure": {"cell": {"a": 7.202, "b": 9.307, "c": 12.167, "beta": 121.15}, "sites": [["Cs", "2a", 0, 0, 0], ["Sc", "2d", 0.5, 0, 0.5], ["In", "4e", 0.2142, 0.0481, 0.7376], ["Br", "4e", 0.166, 0.1449, 0.4822], ["Br", "4e", 0.2294, 0.7079, 0.8599], ["Br", "4e", 0.4459, 0.1325, 0.2933]], "relaxed_in": "r²SCAN+rVV10", "starting_structure": "a calculated one from the Alexandria database"}, "values": {"sites": {"Cs": {"Vzz_1e21_V_per_m2": -7.43, "asymmetry": 0.87, "isotope": "133Cs", "quadrupole_coupling_size_MHz": 0.616, "highest_NQR_line_MHz": 0.121}, "Sc": {"Vzz_1e21_V_per_m2": 0.76, "asymmetry": 0.64, "isotope": "45Sc", "quadrupole_coupling_size_MHz": 4.04, "highest_NQR_line_MHz": 0.827}, "In": {"Vzz_1e21_V_per_m2": 2.75, "asymmetry": 0.13, "isotope": "115In", "quadrupole_coupling_size_MHz": 51.3, "highest_NQR_line_MHz": 8.53}, "Br1": {"Vzz_1e21_V_per_m2": -7.13, "asymmetry": 0.74, "Vzz_axis": "at 85° to its shortest bond (to Sc)", "isotope": "79Br", "quadrupole_coupling_size_MHz": 53.3, "highest_NQR_line_MHz": 29.0}, "Br2": {"Vzz_1e21_V_per_m2": 9.61, "asymmetry": 0.98, "isotope": "79Br", "quadrupole_coupling_size_MHz": 71.7, "highest_NQR_line_MHz": 41.2}, "Br3": {"Vzz_1e21_V_per_m2": -9.77, "asymmetry": 0.42, "Vzz_axis": "at 88° to its shortest bond (to Sc)", "isotope": "79Br", "quadrupole_coupling_size_MHz": 72.9, "highest_NQR_line_MHz": 37.5}}}, "ground_state": {"method": "r²SCAN+rVV10", "program": "dft", "energy_above_hull_meV_per_atom": 43, "magnetic_order": "none"}, "notes_on_the_results": {"notes": ["By Löwdin's projections, Br1's p orbital along the axis of Vzz holds 1.83 electrons, and the two across it 1.77 each on average; Br2's p orbital along the axis of Vzz holds 1.75 electrons, and the two across it 1.83 each on average; Br3's p orbital along the axis of Vzz holds 1.86 electrons, and the two across it 1.76 each on average. These counts move charge from anions to cations, so they compare only between sites with like neighbours, and to about 0.03 electron. In our tests an imbalance of under 0.2 electron followed the gradient poorly.", "Where the asymmetry is near 1, Vzz's sign and axis say little."]}, "run_times": {"this_property": ["r²SCAN+rVV10 single point with electric field gradients (20 atoms, 60 k-points): 11 s on 16 vCPUs (AMD EPYC).", "r²SCAN+rVV10 single point (20 atoms, 60 k-points): 29 s on 16 vCPUs (Intel Xeon).", "Together these used 11 vCPU-minutes."]}}